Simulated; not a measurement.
{"formula": "LiPmS2", "space_group": "R-3m", "property": "relaxed structure and formation energy", "method": {"name": "r²SCAN", "program": "our DFT code", "known_error": "On compounds of trivalent lanthanides with 4f in the core in our tests, it missed measured volumes by 1.5% and five formation enthalpies by 0.1 eV per atom on average. Its competing phases and elements may have used any of our builds. Put on one zero, their energies agreed within 0.13 meV per atom in nine of ten, but about one magnetic run in fifty ended in another state."}, "notes": ["A learned potential took the relaxation's first steps, and DFT finished it. No distortion of lower symmetry was looked for, except any that an order of spins or orbitals brings, so the crystal may be unstable against one.", "The hull is built from a list of measured and predicted phases of these elements, in the same method. Most of those were relaxed by a learned potential and then loosely by DFT, which in a few left the potential's cell as it was.", "The density takes Pm's mass number as 145.", "The formation energy is relative to bcc Li, double hcp Pm and orthorhombic S₈.", "Pm is calculated as trivalent, with its 4f electrons held in the core, so their moment and levels are left out. Its PAW file is pslibrary's, regenerated with an added f projector that was set by agreement with VASP.", "Holding 4f in the core leaves false steps in formation energy from one lanthanide to the next. The energy above the hull mostly cancels these steps. A frozen 4f shell overstates the lanthanides' contraction. In our r²SCAN tests against measured cells, insulators' volumes were typically 2% too large with Pr or Nd and 1 to 2% too small with Dy to Tm, against 0.5% too large with Y, La or Lu.", "Promethium has no stable isotope, so this crystal is radioactive.", "The gap in r²SCAN is usually too narrow, but the 4f levels that are left out, above all Pr's and Tb's, can really lie inside a wide gap, and make the real one narrower still."], "structure": {"cell": {"a": 4.027, "c": 18.642}, "sites": [["Li", "3a", 0, 0, 0], ["Pm", "3b", 0, 0, 0.5], ["S", "6c", 0, 0, 0.2516]], "relaxed_in": "r²SCAN", "before_relaxation": {"source": "a calculated one from the Alexandria database", "space_group": "R-3m", "cell": {"a": 4.029, "c": 18.62}, "sites": [["Li", "3a", 0, 0, 0], ["Pm", "3b", 0, 0, 0.5], ["S", "6c", 0, 0, 0.2518]]}}, "values": {"formation_energy_eV_per_atom": -2.061, "energy_above_hull_meV_per_atom": 4, "band_gap_eV": 2.14, "gap_is_direct": false, "least_direct_gap_eV": 3.0, "density_g_per_cm3": 4.11, "volume_Å3_per_atom": 21.82, "magnetic_order_without_4f_moments": "none", "dimensions_of_bonding": 3, "is_polar": false, "nearest_neighbours_Å": {"Li–S": 2.78, "Pm–S": 2.81}, "neighbours": {"Li": "6 S at 2.78 Å [LiS₆ octahedron]", "Pm": "6 S at 2.81 Å [PmS₆ octahedron]", "S": "3 Li at 2.78 Å and 3 Pm at 2.81 Å"}, "shortest_distances_of_other_pairs_Å": {"Li–Pm": 3.88}, "lowest_mixture_of_other_formulas": [{"formula": "Pm2S3", "space_group": "Pnma", "share_of_atoms": 0.625, "formation_energy_eV_per_atom": -2.397, "structure_is_by_analogy": true}, {"formula": "Li2S", "space_group": "Fm-3m", "share_of_atoms": 0.375, "formation_energy_eV_per_atom": -1.511, "structure_is_from": "the Materials Project"}], "energy_above_that_mixture_meV_per_atom": 4}, "notes_on_the_results": {"notes": ["Through its 6 S, Li shares edges with 6 Li and 6 Pm, and corners with 6 Pm. Through its 6 S, Pm shares edges with 6 Li and 6 Pm, and corners with 6 Li.", "Learned potentials relaxed some other structures of this formula and put them higher, and DFT didn't calculate them, so one may still be lower. The nearest is in space group I4_1/amd, and is estimated to lie about 5 meV per atom higher.", "The relaxed crystal is itself among the listed phases, one built by analogy with a form of LiSmS₂.", "No moments survive from a start with parallel spins.", "The band gap is indirect, from Γ to the zone-boundary point k = (0, 0.5, 1). The least direct gap lies at the zone-boundary point k = (0, 0.5, 1). Here k is in the reciprocal axes of the conventional cell."]}, "run_times": {"relaxation_and_ground_state": ["The learned potential PET-OMat, first guess at the structure, which DFT may not use (4 atoms): 19 s on 4 vCPUs (AMD EPYC).", "Our DFT code, r²SCAN single point, 2 runs (4 atoms): 6 s (108 k-points, spin-polarised) and 8 s (500 k-points) on 4 vCPUs (Intel Xeon).", "Our DFT code, r²SCAN relaxation (4 atoms, 108 k-points, 6 steps): 10 s on 4 vCPUs (Intel Xeon).", "Our DFT code, r²SCAN single point with band energies, 2 runs (4 atoms, 108 k-points): 6 s (bands at 8 k-points) and 8 s (bands at 90 k-points) on 4 vCPUs (Intel Xeon).", "Together these used 3.8 vCPU-minutes."]}}